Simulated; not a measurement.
{"material": "amorphous Si₄₉Al₁₇B₁₇Ca₁₇ oxide", "nominal_atomic_percent": {"Al": 6.39, "B": 6.39, "Ca": 6.39, "O": 62.41, "Si": 18.42}, "how_its_cells_were_made": "The learned potential PET-MAD-S 1.6 cooled 6 melts of about 99 atoms (starting temperature 4000 to 4500 K) at 110 to 120 K/ps, with its pressure corrected to DFT's, to 45% of their starting temperature, and then to 300 K in a few ps. VASP, in r²SCAN+rVV10 without spin, then relaxed each glass's atoms and volume at 0 K. Springs kept the hot anions from pairing. So fast a quench leaves more disorder than a real glass has, and the composition may really crystallise or unmix.", "caution": "Some of these results are doubtful; see the notes after them.", "cells": 6, "density": {"method": "The volume that VASP's r²SCAN+rVV10 gave after the learned potential's quench.", "known_error": "It was 4% from the measured density (root mean square) in 45 oxide glasses and dense films.", "g_per_cm3": 2.52}, "thermal_conductivity": {"method": "Calculated by the harmonic theory of Allen and Feldman, in r²SCAN+rVV10 without spin, by our plane-wave PAW DFT code. That relaxed each cell's atoms again at its volume, to 0.003 eV/Å, and found its force constants by perturbation theory, at 500 eV and Γ. They were interpolated to 4×4×4 wavevectors, with the long-ranged forces of the Born charges. A mode's diffusivity sums its couplings to the others by the heat flux, and we gave that sum's delta function a Gaussian's standard deviation of 1.5 meV, which is four spacings of the lower half of the modes. The modes have Bose–Einstein statistics, and the structure is frozen at every temperature. Anharmonicity, the long free paths of sound waves, any electrons' heat and a film's interfaces are left out.", "known_error": "It usually reads low, and it failed its check on films. For about 55 bulk oxide glasses at room temperature, it gave a median 0.8 of the measured value, and 0.65 to 1.1 for eight in ten. About a quarter of those were measured as diffusivities, which we multiplied by our own heat capacities. For 19 oxide and nitride films the median was 0.8 too, but that range was 0.5 to 1.6, and it predicted the changes between one laboratory's films no better than assuming none. In–Zn and In–Ga–Zn oxides read 0.45 to 0.75, and no oxide of Hf or Zr could be checked. Other temperatures are nearly unchecked, and the cold values can be much lower still, as Si₃N₄'s was at 100 K.", "numerical_tests": "In tests on three to fourteen oxide cells each, other k-points, a higher cutoff or HSE06 moved the value at 300 K by under 2%. Twice the atoms moved Al₂O₃'s by 2%, and SiO₂'s by −1 ± 8%. VASP's force constants, with our own sum, agreed within 3% in two cells.", "cautions": ["Some of these results are doubtful; see the notes after them."], "at_300_k_w_per_m_k": 0.827, "its_standard_error_over_the_cells": 0.02, "by_cell_at_300_k_w_per_m_k": {"1": 0.783, "2": 0.803, "3": 0.888, "4": 0.794, "5": 0.892, "6": 0.804}, "thermal_diffusivity_at_300_k_mm2_per_s": 0.432, "by_temperature_w_per_m_k": {"100 K": 0.424, "150 K": 0.583, "200 K": 0.692, "250 K": 0.77, "300 K": 0.827, "400 K": 0.905, "500 K": 0.953, "600 K": 0.984}, "notes_on_the_results": {"cautions": ["In cells 1 and 3, some interpolated modes away from Γ are imaginary, and are left out."]}}, "minimum_thermal_conductivity": {"method": "Cahill and Pohl's formula, for comparison, with the speeds of sound from Voigt's averages of VASP's r²SCAN+rVV10 elastic constants. For those a learned potential proposed how the ions follow a strain.", "known_error": "For about 75 oxides and nitrides, the value at 300 K was a median 1.0 times the measured one, and 0.7 to 1.6 for eight in ten. Such cells' Young's moduli average about a fifth under the measured ones, so the speeds are probably a tenth low.", "longitudinal_and_transverse_speeds_km_per_s": [5.66, 3.25], "at_300_k_w_per_m_k": 1.0, "at_high_temperature_w_per_m_k": 1.2}, "thermodynamics": {"method": "Our harmonic sums over the same r²SCAN+rVV10 modes of our DFT code, at constant volume.", "known_error": "They weren't checked against measurements. They leave out anharmonicity, expansion, the glass transition and the configurational entropy.", "heat_capacity_j_per_g_k": {"100 K": 0.285, "150 K": 0.439, "200 K": 0.567, "250 K": 0.672, "300 K": 0.76, "400 K": 0.893, "500 K": 0.983, "600 K": 1.04}, "vibrational_entropy_at_300_k_j_per_k_and_mole_of_atoms": 15.1, "zero_point_energy_mev_per_atom": 100.0}, "vibrations": {"method": "Our sums over the same harmonic r²SCAN+rVV10 modes and Allen–Feldman diffusivities of our DFT code, with the cells pooled. A participation ratio is 1 where all atoms share a mode's energy equally.", "known_error": "They weren't checked against measurements. In four cells of various glasses, VASP's wavenumbers agreed within about 5 cm⁻¹ (root mean square). So small a cell describes the lowest band poorly, and overstates a localised mode's participation ratio.", "columns": ["per cent of the modes", "their mean diffusivity in mm²/s", "per cent of the conductivity at 300 K", "their mean participation ratio at Γ", "per cent of the infrared intensity at Γ, by the Born charges of every cell"], "by_wavenumber_per_cm": {"0 to 100": [6.5, 0.786, 19.0, 0.37, 0.4], "100 to 200": [13.2, 0.597, 28.5, 0.4, 1.7], "200 to 300": [13.0, 0.475, 20.8, 0.42, 2.9], "300 to 400": [12.0, 0.377, 13.6, 0.45, 4.8], "400 to 500": [10.8, 0.303, 8.5, 0.42, 8.2], "500 to 600": [6.6, 0.219, 3.2, 0.32, 4.5], "600 to 700": [7.0, 0.217, 2.7, 0.28, 5.4], "700 to 800": [6.1, 0.178, 1.5, 0.24, 6.0], "800 to 900": [4.2, 0.109, 0.5, 0.15, 6.9], "900 to 1000": [5.1, 0.114, 0.5, 0.12, 15.2], "1000 to 1100": [6.8, 0.17, 0.7, 0.15, 18.4], "1100 to 1200": [5.0, 0.196, 0.5, 0.13, 11.1], "1200 to 1300": [1.4, 0.102, 0.0, 0.05, 4.1], "1300 to 1400": [0.7, 0.079, 0.0, 0.04, 2.6], "1400 to 1500": [1.2, 0.112, 0.0, 0.03, 5.7], "1500 to 1600": [0.3, 0.047, 0.0, 0.02, 1.5], "1900 to 2000": [0.1, 0.014, 0.0, 0.02, 0.3], "2000 to 2100": [0.1, 0.021, 0.0, 0.02, 0.3]}}, "dielectric_response": {"method": "Perturbation theory in r²SCAN+rVV10 by our DFT code, on a shifted 2×2×2 mesh, with the ions' part from the harmonic modes at Γ. One soft mode can dominate that part in a cell, so these are medians over every cell.", "known_error": "These weren't themselves checked against measurements. In 356 oxide cells both constants were a median 2% above those of a method in VASP, whose static constant erred by about 25% against measured oxides. That one was 1.6 to 1.8 times too high for five of nine films with much La or Zr, and only 0.4 to 0.6 of the four highest measured constants, those of Nb₂O₅, SrTa₂O₆, LaLuO₃ and a bismuth borate.", "electronic_dielectric_constant": 2.43, "static_dielectric_constant": 6.36, "mean_born_charges_e": {"Al": 2.69, "B": 2.23, "Ca": 2.35, "O": -1.67, "Si": 3.16}}, "notes_on_the_results": {"caution": ["In these cells, as last relaxed in r²SCAN+rVV10 by our DFT code, boron has only two neighbours within 2 Å at 2 of 38 sites. The learned potential's fast quench often leaves such atoms, which a real glass needn't have. In r²SCAN+rVV10, cells with them typically have a harmonic mode at 1,800 to 2,100 cm⁻¹, which cells without them lack."]}, "run_times": ["r²SCAN+rVV10 relaxation, perturbation theory with a field and Allen–Feldman sums in our DFT code, 6 runs (96 to 101 atoms): 261 to 487 s each on 16 vCPUs (AMD EPYC)."]}